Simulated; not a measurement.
{"formula": "Ce4Ni6Al23", "space_group": "C2/m", "property": "surface energy and work function", "of": {"face": "(2 0 -1)", "terminations": ["Al, with Al at 0.31 Å and Al at 0.39 Å beneath it as cut", "Al, with CeNi at 0.27 Å, Al at 0.54 Å and Ce at 0.66 Å beneath it as cut"]}, "method": {"name": "r²SCAN on a slab", "program": "dft", "known_error": "In our r²SCAN tests on four faces of Fe and Ni, work functions were 0.25 to 1.0 eV too low, and Fe's mean surface energy matched measurement; other magnets' are untested."}, "notes": ["The slab was started in the crystal's magnetic order, and no other was tried at the face.", "Its f electrons can settle in other orbitals than the crystal's, which isn't checked directly. In our tests that moved a metal's surface energy by about 0.1 J/m², and made an oxide's far too high.", "The surface stress is rough: in our test on one face of a metal, it went from 0.8 to 1.9 N/m with the mesh and the thickness.", "The moments are sizes, for each element's outermost atoms, however deep those lie. Each is within a sphere whose radius is about 0.4 of its atom's shortest bond, so a change in that bond at the face changes the value by that alone.", "The slab's two sides differ, so its energy and stress are their means, and any pair of numbers is in the order of the terminations.", "The slab is bare and stoichiometric. A learned potential (PET-OMat) chose its cut and starting positions, from which r²SCAN relaxed it, with its middle held. A reconstruction may have been missed, and no other thickness was tried.", "The remaining notes are on the crystal's structure and ground state.", "r²SCAN leaves the 4f electron of trivalent Ce at the Fermi level, which can make an insulator a metal. A partly filled 4f shell has several states in r²SCAN, and a calculation can end in one that is up to 0.1 eV per atom above the lowest.", "r²SCAN can give a metal moments that are too large, or that the real one lacks, and can choose the wrong order."], "structure": {"cell": {"a": 15.991, "b": 4.102, "c": 18.238, "beta": 113.23}, "sites": [["Ce", "4i", 0.2653, 0, 0.7168], ["Ce", "4i", 0.4292, 0, 0.0926], ["Ni", "4i", 0.0073, 0, 0.6316], ["Ni", "4i", 0.2268, 0, 0.8972], ["Ni", "4i", 0.31, 0, 0.4335], ["Al", "2a", 0, 0, 0], ["Al", "4i", 0.0816, 0, 0.1882], ["Al", "4i", 0.0906, 0, 0.7765], ["Al", "4i", 0.0901, 0, 0.5463], ["Al", "4i", 0.1427, 0, 0.3595], ["Al", "4i", 0.2043, 0, 0.0218], ["Al", "4i", 0.2547, 0, 0.5453], ["Al", "4i", 0.2768, 0, 0.177], ["Al", "4i", 0.3758, 0, 0.9036], ["Al", "4i", 0.3931, 0, 0.3414], ["Al", "4i", 0.4296, 0, 0.5612], ["Al", "4i", 0.4689, 0, 0.7183]], "relaxed_in": "r²SCAN", "starting_structure": "a calculated one from the Materials Project", "slab": {"atoms": 66, "thickness_A": 16.0, "surface_cell": {"a": 4.1, "b": 16.9, "gamma": 83.0}}}, "values": {"mean_surface_energy_J_per_m2": 1.55, "work_function_eV": [4.3, 3.4], "mean_tensile_surface_stress_averaged_over_directions_N_per_m": 0.9, "outer_atoms_move_out_from_slab_middle_A": [{"Al": -0.01}, {"Al": -0.11}], "moment_within_spheres_of_topmost_atoms_μB": [{"Ce": 0.74}, {"Ce": 1.02}], "their_moment_within_spheres_in_the_crystal_μB": [{"Ce": 0.73}, {"Ce": 0.73}]}, "ground_state": {"method": "r²SCAN", "program": "dft", "energy_above_hull_meV_per_atom": 0, "magnetic_order": "antiferromagnetic"}, "notes_on_the_results": {"notes": ["The cut breaks 21.8 Al–Al (2.64 to 3.21 Å), 18.9 Ce–Al (3.07 to 3.25 Å) and 7.3 Ni–Al (2.40 to 2.52 Å) bonds per nm², for the two new faces together.", "Another cut of this face gives 1.5 J/m², as the mean of its two sides."]}, "run_times": {"this_property": ["The learned potential PET-OMat, first guess at the structure, which DFT may not use (66 atoms): 8 s on 4 vCPUs (AMD EPYC).", "The learned potential PET-OMat, screening and relaxations of candidate slabs, 6 runs: from 11 s (at most 96 atoms) to 12 min (at most 200 atoms, 8 faces) on 16 vCPUs, summing to 20 min.", "r²SCAN relaxation in a fixed cell, 3 runs (66 atoms, 27 k-points, spin-polarised, cell with vacuum): from 94 s to 15 min (both of those: 5 steps) on 16 vCPUs (AMD EPYC), summing to 29 min.", "r²SCAN single point, 5 runs (66 atoms, spin-polarised): from 2.3 min to 18 min (both of those: 56 k-points, cell with vacuum) on 16 vCPUs (AMD EPYC), summing to 54 min.", "r²SCAN relaxation in a fixed cell, with its SCF unconverged, 2 runs (132 atoms, 9 k-points, spin-polarised, cell with vacuum): 56 min and 1.8 h (3 steps) on 32 vCPUs.", "r²SCAN relaxation in a fixed cell, out of memory (132 atoms, 9 k-points, spin-polarised, cell with vacuum): 4 s on 32 vCPUs (Intel Xeon).", "Together these used 116 vCPU-hours.", "These runs were for 4 cuts of its faces together."]}}